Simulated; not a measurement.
{"formula": "SrMgF4", "space_group": "P2_1/c", "property": "refractive index and optical absorption", "method": {"name": "r²SCAN by independent particles, moved to HSE06's gap, without excitons, local fields, phonons or spin–orbit coupling", "program": "dft", "known_error": "In our tests on 54 crystals with direct gaps over 1.2 eV, it missed the refractive index measured below the gap by 3% on average, while Abbe numbers were about a quarter too high, and absorption near the edge was often only half the measured."}, "notes": ["The onsets rest on HSE06's gap, which is too narrow in such halides, and leave out excitons, which lower a real edge and so take back part of that error. In our tests on five, that gap lay from 1.5 eV under the measured edge of absorption to 0.3 above it.", "The remaining notes are on the crystal's structure and ground state.", "The gap of a halide in r²SCAN is typically 25 to 35% too narrow, by our tests."], "caution": "The crystal's structure or ground state is in some doubt; see the notes after the results.", "values": {"refractive_index_at_long_wavelengths": 1.43, "electronic_permittivity": 2.06, "refractive_index_at_589_nm": 1.44, "refractive_index_at_589_nm_by_polarisation": {"at 30° from a": 1.43, "at 35° from c": 1.44, "along b": 1.45}, "birefringence_at_long_wavelengths": 0.013, "birefringence_at_589_nm": 0.014, "abbe_number": 110, "onset_of_direct_absorption_at_1_per_μm_eV": 9.09, "onset_above_band_gap_eV": 0.08, "onset_of_direct_absorption_at_10_per_μm_eV": 9.76, "direct_absorption_at_589_nm_per_μm": 0, "efficiency_of_an_ideal_solar_cell_0.5_μm_thick_by_direct_absorption_percent": 0.0}, "structure": {"cell": {"a": 5.396, "b": 5.519, "c": 5.418, "beta": 95.37}, "sites": [["Sr", "2a", 0, 0, 0], ["Mg", "2d", 0.5, 0, 0.5], ["F", "4e", 0.1837, 0.136, 0.3992], ["F", "4e", 0.3594, 0.7038, 0.2741]], "relaxed_in": "r²SCAN", "starting_structure": "a calculated one from the Alexandria database"}, "ground_state": {"method": "r²SCAN", "program": "dft", "energy_above_hull_meV_per_atom": 75, "magnetic_order": "none"}, "notes_on_the_results": {"notes": ["Every transition is moved up by 1.34 eV, which makes the least direct gap 9.01 eV, as in HSE06. That is also its band gap.", "The transition across r²SCAN's least direct gap, at Γ, is allowed: its Kane energy 2|p|²/m is 1.89 eV, as a mean over polarisations.", "Some polarisation reaches 1 per μm at 9.02 eV, and at 9.25 eV all of them do, a spread of 0.22 eV. The first polarisation lies along c and the last along b, 90° apart.", "Up to 16 eV, the mean ε₂, smoothed by 0.1 eV, has a peak of 1.8 at 12.7 eV.", "The remaining notes are on the crystal's structure and ground state.", "Another structure of this formula, a measured one (COD 2012071) in space group P2_1, lies 59 meV per atom below the crystal."]}, "run_times": {"this_property": ["HSE06 single point with band energies (12 atoms, 36 k-points, bands at 7 k-points): 13 s on 16 vCPUs (Intel Xeon).", "r²SCAN single point with independent-particle optics (12 atoms, 96 k-points, 48-point k-mesh for the optics, 101 bands, k·p interpolation between the k-points): 2.1 min on 4 vCPUs (Intel Xeon).", "r²SCAN single point with independent-particle optics (12 atoms, 96 k-points, 1 k-point for the optics, 39 empty bands): 21 s on 4 vCPUs (Intel Xeon).", "Together these used 13 vCPU-minutes."]}}